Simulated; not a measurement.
{"formula": "LiSmO2", "space_group": "P2_1/c", "property": "infrared spectrum", "method": {"name": "r²SCAN, from the harmonic vibrations at Γ and the Born charges", "program": "our DFT code", "known_error": "In our tests of r²SCAN on 200 measured infrared and Raman lines of 41 crystals, half of the frequencies were within 1.6% and nine in ten within 7%, soft ones worst, but no intensity was compared with a measurement; none of those tests used our PAW files with 4f in the core."}, "notes": ["By symmetry, the optical modes are 12Ag + 12Bg, seen in Raman spectra alone; and 11Au + 10Bu, seen in infrared spectra alone.", "Only a few kinds of bond are examined in naming a mode's motion, so it may also stretch others.", "The lines are at their harmonic, transverse frequencies. Stability away from Γ wasn't calculated. Intensities are areas, averaged over directions and for a mole of the formula as it's written. A relative one has the largest as 100, and is null where symmetry forbids the line. Brackets give the direction of the field that is absorbed. Only the main shares of the kinetic energy are given.", "The remaining notes are on the crystal's structure and ground state.", "Sm is calculated as trivalent, with its 4f electrons held in the core, so their moment and levels are left out. Its PAW file is pslibrary's, regenerated with an added f projector that was set by agreement with VASP.", "Sm's empty 4f level may really lie below the conduction band, and narrow the gap.", "The gap in r²SCAN is usually too narrow, unless a real 4f level lies inside it."], "caution": "Some of these results are doubtful; see the notes after them.", "values": {"infrared_active_lines": 21, "strongest_line_cm-1": 271, "its_intensity_km_per_mol": 601, "total_intensity_km_per_mol": 2914, "highest_polar_longitudinal_frequency_cm-1": 694, "lines": [{"frequency_cm-1": 110, "symmetry": "Ag", "relative_intensity": null, "raman_active": true, "kinetic_energy": "Sm 83%"}, {"frequency_cm-1": 111, "symmetry": "Au (∥ b)", "relative_intensity": 0, "raman_active": false, "kinetic_energy": "Sm 96%"}, {"frequency_cm-1": 122, "symmetry": "Bg", "relative_intensity": null, "raman_active": true, "kinetic_energy": "Sm 85%"}, {"frequency_cm-1": 130, "symmetry": "Ag", "relative_intensity": null, "raman_active": true, "kinetic_energy": "Sm 98%"}, {"frequency_cm-1": 130, "symmetry": "Bg", "relative_intensity": null, "raman_active": true, "kinetic_energy": "Sm 98%"}, {"frequency_cm-1": 142, "symmetry": "Au (∥ b)", "relative_intensity": 0, "raman_active": false, "kinetic_energy": "Sm 91%"}, {"frequency_cm-1": 155, "symmetry": "Ag", "relative_intensity": null, "raman_active": true, "kinetic_energy": "Sm 88%"}, {"frequency_cm-1": 161, "symmetry": "Bg", "relative_intensity": null, "raman_active": true, "kinetic_energy": "Sm 79%, Li 18%"}, {"frequency_cm-1": 174, "symmetry": "Bu (⊥ b)", "relative_intensity": 23, "raman_active": false, "kinetic_energy": "Sm 56%, Li 40%"}, {"frequency_cm-1": 196, "symmetry": "Bu (⊥ b)", "relative_intensity": 21, "raman_active": false, "kinetic_energy": "Li 41%, Sm 35%, O 24%"}, {"frequency_cm-1": 207, "symmetry": "Ag", "relative_intensity": null, "raman_active": true, "kinetic_energy": "Li 46%, O 41%"}, {"frequency_cm-1": 223, "symmetry": "Au (∥ b)", "relative_intensity": 2, "raman_active": false, "kinetic_energy": "Li 71%, O 21%", "motion": "stretches Li–O"}, {"frequency_cm-1": 251, "symmetry": "Bu (⊥ b)", "relative_intensity": 81, "raman_active": false, "kinetic_energy": "O 83%, Sm 16%"}, {"frequency_cm-1": 265, "symmetry": "Bg", "relative_intensity": null, "raman_active": true, "kinetic_energy": "Li 42%, Sm 31%, O 27%"}, {"frequency_cm-1": 267, "symmetry": "Ag", "relative_intensity": null, "raman_active": true, "kinetic_energy": "O 96%"}, {"frequency_cm-1": 269, "symmetry": "Bu (⊥ b)", "relative_intensity": 66, "raman_active": false, "kinetic_energy": "O 81%"}, {"frequency_cm-1": 271, "symmetry": "Au (∥ b)", "relative_intensity": 100, "raman_active": false, "kinetic_energy": "O 73%, Sm 20%"}, {"frequency_cm-1": 283, "symmetry": "Bu (⊥ b)", "relative_intensity": 33, "raman_active": false, "kinetic_energy": "O 77%, Li 15%"}, {"frequency_cm-1": 295, "symmetry": "Bu (⊥ b)", "relative_intensity": 41, "raman_active": false, "kinetic_energy": "O 89%"}, {"frequency_cm-1": 296, "symmetry": "Ag", "relative_intensity": null, "raman_active": true, "kinetic_energy": "O 83%"}, {"frequency_cm-1": 321, "symmetry": "Ag", "relative_intensity": null, "raman_active": true, "kinetic_energy": "O 64%, Li 32%"}, {"frequency_cm-1": 328, "symmetry": "Au (∥ b)", "relative_intensity": 4, "raman_active": false, "kinetic_energy": "O 97%"}, {"frequency_cm-1": 331, "symmetry": "Bg", "relative_intensity": null, "raman_active": true, "kinetic_energy": "O 96%"}, {"frequency_cm-1": 352, "symmetry": "Au (∥ b)", "relative_intensity": 2, "raman_active": false, "kinetic_energy": "O 85%"}, {"frequency_cm-1": 364, "symmetry": "Bg", "relative_intensity": null, "raman_active": true, "kinetic_energy": "O 76%, Li 23%"}, {"frequency_cm-1": 373, "symmetry": "Au (∥ b)", "relative_intensity": 6, "raman_active": false, "kinetic_energy": "O 98%"}, {"frequency_cm-1": 376, "symmetry": "Ag", "relative_intensity": null, "raman_active": true, "kinetic_energy": "O 89%"}, {"frequency_cm-1": 384, "symmetry": "Bg", "relative_intensity": null, "raman_active": true, "kinetic_energy": "O 95%"}, {"frequency_cm-1": 385, "symmetry": "Ag", "relative_intensity": null, "raman_active": true, "kinetic_energy": "O 98%"}, {"frequency_cm-1": 396, "symmetry": "Au (∥ b)", "relative_intensity": 3, "raman_active": false, "kinetic_energy": "O 88%"}, {"frequency_cm-1": 441, "symmetry": "Ag", "relative_intensity": null, "raman_active": true, "kinetic_energy": "O 93%"}, {"frequency_cm-1": 448, "symmetry": "Bu (⊥ b)", "relative_intensity": 28, "raman_active": false, "kinetic_energy": "O 75%, Li 25%"}, {"frequency_cm-1": 461, "symmetry": "Bg", "relative_intensity": null, "raman_active": true, "kinetic_energy": "O 64%, Li 34%"}, {"frequency_cm-1": 470, "symmetry": "Bg", "relative_intensity": null, "raman_active": true, "kinetic_energy": "O 97%"}, {"frequency_cm-1": 480, "symmetry": "Bu (⊥ b)", "relative_intensity": 9, "raman_active": false, "kinetic_energy": "Li 51%, O 49%", "motion": "stretches Li–O"}, {"frequency_cm-1": 496, "symmetry": "Au (∥ b)", "relative_intensity": 4, "raman_active": false, "kinetic_energy": "Li 93%", "motion": "stretches Li–O"}, {"frequency_cm-1": 499, "symmetry": "Bg", "relative_intensity": null, "raman_active": true, "kinetic_energy": "Li 56%, O 43%", "motion": "stretches Li–O"}, {"frequency_cm-1": 511, "symmetry": "Ag", "relative_intensity": null, "raman_active": true, "kinetic_energy": "Li 87%", "motion": "stretches Li–O"}, {"frequency_cm-1": 538, "symmetry": "Au (∥ b)", "relative_intensity": 0, "raman_active": false, "kinetic_energy": "O 98%"}, {"frequency_cm-1": 549, "symmetry": "Bu (⊥ b)", "relative_intensity": 16, "raman_active": false, "kinetic_energy": "O 68%, Li 32%"}, {"frequency_cm-1": 551, "symmetry": "Bg", "relative_intensity": null, "raman_active": true, "kinetic_energy": "O 72%, Li 27%", "motion": "stretches Li–O"}, {"frequency_cm-1": 595, "symmetry": "Au (∥ b)", "relative_intensity": 42, "raman_active": false, "kinetic_energy": "Li 84%, O 15%", "motion": "stretches Li–O"}, {"frequency_cm-1": 601, "symmetry": "Bu (⊥ b)", "relative_intensity": 3, "raman_active": false, "kinetic_energy": "Li 81%, O 16%", "motion": "stretches Li–O"}, {"frequency_cm-1": 602, "symmetry": "Ag", "relative_intensity": null, "raman_active": true, "kinetic_energy": "Li 85%", "motion": "stretches Li–O"}, {"frequency_cm-1": 603, "symmetry": "Bg", "relative_intensity": null, "raman_active": true, "kinetic_energy": "Li 75%, O 23%", "motion": "stretches Li–O"}]}, "structure": {"cell": {"a": 5.686, "b": 5.995, "c": 5.675, "beta": 102.68}, "sites": [["Li", "4e", 0.1629, 0.1394, 0.1775], ["Sm", "4e", 0.2985, 0.5699, 0.1959], ["O", "4e", 0.072, 0.6331, 0.7956], ["O", "4e", 0.4143, 0.2387, 0.9835]], "relaxed_in": "r²SCAN", "starting_structure": "a calculated one from the Materials Project"}, "ground_state": {"method": "r²SCAN", "program": "our DFT code", "energy_above_hull_meV_per_atom": 0, "magnetic_order_without_4f_moments": "none"}, "notes_on_the_results": {"notes": ["The second strongest line, at 251 cm⁻¹, is 81% as strong as the strongest, so a small error could make them change places.", "The Born charges, as means over directions and each element's atoms, are 1.00 for Li, 3.84 for Sm and −2.42 for O. A line's dipole needn't follow from the mean Born charges, since their principal values run from −3.07 to −1.69 for O.", "The remaining notes are on the crystal's structure and ground state.", "Only estimates put some other structures of this formula higher, so one may still be lower. They rest partly on a stored DFT result in VASP's r²SCAN, shifted by a fit to the scale of our DFT code's r²SCAN, and partly on a structure that a learned potential relaxed, and DFT didn't."]}, "run_times": {"this_property": ["Our DFT code, r²SCAN DFPT Γ-point phonons, permittivity and Born charges with their ground state (16 atoms, 48 k-points, 4×4×4 k-mesh for the field's response in a reduced basis, 128-point k-mesh for the sum of the electric susceptibility): 4.2 min on 16 vCPUs (AMD EPYC)."]}}